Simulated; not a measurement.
{"formula": "Ca3LaTe4", "space_group": "Cmmm", "property": "electric field gradients and quadrupole couplings", "method": {"name": "r²SCAN+rVV10", "program": "dft", "known_error": "In our tests on 74 crystals, 83 quadrupole couplings of various elements lay typically 10% from the measured ones, and within 25% four times in five, though small ones can be far off."}, "notes": ["The gradients are for atoms at rest. Vzz is the tensor's principal value of largest size. A coupling is the size of eQVzz/h, for the isotope's tabulated quadrupole moment Q (Stone, IAEA, INDC(NDS)-0833, 2021). A site's number counts its element's sites in the structure's order.", "Spin–orbit coupling is left out, which can move the gradients at and beside Te. In our tests it moved some heavy elements' by next to nothing, and Bi's in Bi₂Se₃ by over half."], "caution": "Some of these results are doubtful; see the notes after them.", "values": {"sites": {"Ca1": {"Vzz_1e21_V_per_m2": -0.08, "asymmetry": 0.09, "isotope": "43Ca", "quadrupole_coupling_size_MHz": 0.078, "highest_NQR_line_MHz": 0.017}, "Ca2": {"Vzz_1e21_V_per_m2": 0.11, "asymmetry": 0.66, "isotope": "43Ca", "quadrupole_coupling_size_MHz": 0.109, "highest_NQR_line_MHz": 0.022}, "La": {"Vzz_1e21_V_per_m2": -0.54, "asymmetry": 0.81, "Vzz_axis": "along a", "isotope": "139La", "quadrupole_coupling_size_MHz": 2.7, "highest_NQR_line_MHz": 0.538}, "Te1": {"Vzz_1e21_V_per_m2": 2.5, "asymmetry": 0.05}, "Te2": {"Vzz_1e21_V_per_m2": -2.12, "asymmetry": 0.25}}}, "structure": {"cell": {"a": 9.032, "b": 12.743, "c": 4.488}, "sites": [["Ca", "2a", 0, 0, 0], ["Ca", "4f", 0.25, 0.25, 0.5], ["La", "2b", 0.5, 0, 0], ["Te", "4h", 0.2432, 0, 0.5], ["Te", "4i", 0, 0.2471, 0]], "relaxed_in": "r²SCAN+rVV10", "starting_structure": "a calculated one from the Alexandria database"}, "ground_state": {"method": "r²SCAN+rVV10", "program": "dft", "energy_above_hull_meV_per_atom": 33, "magnetic_order": "none"}, "notes_on_the_results": {"notes": ["At La, a coarser mesh of k-points changes the gradient by 10%.", "At Ca1, Ca2, Te1 and Te2, a coarser mesh of k-points may change the gradient by up to a quarter, or by 0.04 × 10²¹ V/m² where it is small.", "Where the asymmetry is near 1, Vzz's sign and axis say little."]}, "run_times": {"this_property": ["r²SCAN+rVV10 single point with electric field gradients, 2 runs (8 atoms): 16 s (686 k-points) and 25 s (1,458 k-points) on 16 vCPUs (AMD EPYC)."]}}